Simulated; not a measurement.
{"formula": "Rb3CaNp2O9", "space_group": "P3m1", "property": "magnetic ordering temperature, exchange couplings and magnons", "method": {"name": "r²SCAN+U (U = 1 eV on Np) fit to collinear orders' energies, with a classical Monte Carlo", "program": "The DFT code and UppASD 6.0.2", "known_error": "Our tests had too few crystals with such spins to give its error."}, "notes": ["These values belong to the calculated collinear order, which may well not be the real one, and another order would have others.", "The couplings are from the energies of collinear orders, with the relaxed crystal held. 6 runs were made, in cells of up to 30 atoms. The k-meshes have 18 to 36 points.", "An element's sites are numbered as they come in the structure.", "The remaining notes are on the crystal's structure and ground state.", "The ground state's moments on neptunium are the spins alone, without the orbital moments that spin–orbit coupling brings. The real moments on neptunium, and their order, may be quite different, or they may vanish.", "With spin–orbit coupling a gap in r²SCAN+U is usually too narrow, so it needn't be nearer the real one than the gap without.", "r²SCAN+U can choose the wrong magnetic order, or give one to a crystal that really has none.", "With a U, an order of the f orbitals can distort a crystal far more than it really does."], "caution": "Some of these results are doubtful; see the notes after them.", "values": {"curie_temperature_K": null}, "structure": {"cell": {"a": 6.103, "c": 7.493}, "sites": [["Rb", "1a", 0, 0, 0], ["Rb", "1b", "1/3", "2/3", 0.3392], ["Rb", "1c", "2/3", "1/3", 0.6549], ["Ca", "1a", 0, 0, 0.4944], ["Np", "1b", "1/3", "2/3", 0.8351], ["Np", "1c", "2/3", "1/3", 0.1637], ["O", "3d", 0.1812, 0.8188, 0.6851], ["O", "3d", 0.4958, 0.5042, 0.9941], ["O", "3d", 0.8206, 0.1794, 0.3128]], "relaxed_in": "r²SCAN+U (U = 1 eV on Np)", "starting_structure": "a calculated one from the Alexandria database"}, "ground_state": {"method": "r²SCAN+U", "program": "dft", "energy_above_hull_meV_per_atom": 58, "magnetic_order": "ferromagnetic", "kind_of_order_is_decided_in_this_method": false}, "notes_on_the_results": {"notes": ["The fit is too poor for any of the figures below to be given as a value. Such a misfit comes from couplings of more than two spins, from orbitals that are filled differently in different orders, or from longer couplings than could be fitted.", "They are fitted to E = −Σ J e·e over pairs of unit vectors, so a positive J favours parallel spins. There are 2 couplings, out to 7.5 Å, which take in those of longer bonds. Of the couplings, 1 is too small to tell from none, and taken as none. The fit misses the energies by 0.01 meV per spin, where those energies span 0.03 meV per spin. The spins are Np2 1.0 μB, by the orders' net moments. Spin–orbit coupling is left out, and the functional describes the f moments of Np badly, so what follows may be far from the truth.", "No coupling reaches 0.01 meV, so its spins are as good as free, and there are no values.", "The remaining notes are on the crystal's structure and ground state.", "The crystal's structure is within 0.1 Å of space group P-3m1.", "The crystal's relaxation began in space group P-3m1 with 15 atoms in the primitive cell, and didn't keep that symmetry.", "The magnetic order is undecided, since the lowest states are too close to rank with confidence."]}, "run_times": {"this_property": ["r²SCAN+U single point, 6 runs (30 atoms, spin-polarised): from 17 s (18 k-points) to 90 s (24 k-points) on 16 vCPUs, summing to 4.7 min."]}}